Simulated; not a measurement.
{"layers_of": "CH", "formula": "CH", "series": "Only the coverage changes.", "face": "CoSi₂(110)", "about": "Part of a network of reactions for the thermal atomic layer deposition of CoSi2 on itself. The slab was cut from the crystal at rev-vdW-DF2's lattice (a = 5.349 Å), and is 7.6 Å thick, with its lowest 60% of atoms held and Co and Si outermost. In rev-vdW-DF2 its surface energy is 16% above that of the lowest face that was tried, (111), at chemical potentials midway between those of the film's equilibria with its two neighbouring solids. In rev-vdW-DF2's tests of this slab with Cl, CO and an adatom, a finer k-mesh than the energies' moved an energy of adsorption by up to 0.03 eV (1.8%), a wider cell (where the site was the same) by 0.02 eV (1.3%), and more held layers by 0.03 eV (1.8%), where the percentages are of those energies' mean size.", "method": "Plane-wave PAW DFT in our DFT code. rev-vdW-DF2 made the structures and vibrations, from starts that learned potentials proposed, and r²SCAN+rVV10, optB88-vdW and RPBE are single points on those structures. optB88-vdW is close kin to rev-vdW-DF2, so their agreement shows little. RPBE has no dispersion, so it binds large fragments too weakly, to the slab and to each other. A star marks what is adsorbed. Energies are electronic, with no zero-point energy unless they say so. PET-MAD ran with D3 dispersion. The slab is Co30Si60, with its lowest 54 atoms held, in a cell of 1.21 nm² by 22.5 Å, with a dipole correction. Its k-mesh is 2×2 shifted for structures and 3×3 shifted for energies, which are extrapolated from a Gaussian smearing of 0.2 eV. Each energy had a search for lower electronic states. rev-vdW-DF2's also tested for a magnet, and the other methods have spin only where it found one. Each layer is the lowest that was found with every copy whole and touching the slab, and with no atom of the slab over about 1.8 Å from its site. It has to repeat with the cell, so an order that doesn't fit is missed. Copies may not come within bonding distance, of about 1.25 single bonds, except by metal, Si or B atoms, or as bare P. Nothing here tests a layer against breaking up, or against a compound of the film.", "known_errors": ["Against 9 binding energies of H, O and small molecules on Ru, Rh and Ir, derived from measurements, the mean absolute error was 0.33 eV (29% of the mean size) in rev-vdW-DF2, 0.49 (43%) in r²SCAN+rVV10, 0.33 (29%) in optB88-vdW and 0.29 (25%) in RPBE. In rev-vdW-DF2, all of them were too strong. RPBE's error is mostly that of NH₃ and two alkanes, which it binds too weakly or not at all. In rev-vdW-DF2, 7 differences between them of over 0.2 eV (0.61 on average) were 25% off, and 100% had the right sign. So rev-vdW-DF2 missed our pass mark (0.2 eV and 25%, with differences under 50% off and 85% right in sign). Trends between faces are barely tested. No measured case had a halogen, a precursor or a large ligand, or was on Mo or a compound.", "Against the 7 densest layers seen in vacuum on Ru and Rh, the mean absolute error was 0.10 of a layer (17% of the mean size) in rev-vdW-DF2, 0.14 (23%) in r²SCAN+rVV10, 0.10 (17%) in optB88-vdW and 0.08 (14%) in RPBE. Ours end where one more molecule binds by under 30 kT, partly at assumed temperatures, and Cl's and Br's were 56% and 31% too dense in rev-vdW-DF2, though slow sticking may limit the measured ones. Against 2 measured falls of binding with coverage on Ru, the mean absolute error was 0.18 eV (41% of the mean size) in rev-vdW-DF2, 0.15 (34%) in r²SCAN+rVV10, 0.18 (40%) in optB88-vdW and 0.07 (16%) in RPBE. So rev-vdW-DF2 met our pass mark (20% in the layers, and 0.2 eV and 50% in the falls). No measured case was of a large ligand, or on Mo or a compound.", "For 42 random fragments and faces, a search twice as long from another seed differed by 0.010 eV a copy on average over 216 counts (4% of their mean change with coverage), and 0.24 at worst, where no atom of the slab had moved by over 0.8 Å. Where one had, it was 0.037 eV a copy on average over 69 counts (11% of their mean change with coverage), and 0.23 at worst.", "In 54 random cases with no spin in the narrower cells, VASP's r²SCAN+rVV10 gave the changes in a copy's mean energy with coverage within 0.011 eV of this program's on average (2.4% of their mean size), and 0.05 eV at worst."], "search": "At each count the learned potential PET-MAD began 64 to 112 relaxations, of ordered and random arrangements and of changes to the lowest. Another learned potential also ranked the lowest, with short anneals. DFT relaxed up to 4 of each count, and a lower one may exist.", "reaction": "CH4(g) → CH* + 1.5 H2(g)", "how_to_read": "A further copy's energy is the mean for those added since the row before. Structures have z from the clean slab's highest atom. Distances between copies leave out H. Only the last listed copy vibrates, with everything else still, and it needn't be a typical one.", "clean_face_in_rev-vdW-DF2": {"sides_Å": [[11.35, 0.0], [-3.78, 10.7]], "repeats_of_its_smallest_cell": 6, "work_function_eV": 5.09, "highest_atoms_Å": "Co 0.63 6.24 -1.92; Co 5.67 8.02 -1.92; Co 1.89 2.67 -1.93; Co 6.94 4.46 -1.93; Co -0.63 9.81 -1.93; Co 8.20 0.89 -1.92; Si 1.27 8.47 -1.87; Si 6.31 10.26 -1.87; Si 2.53 4.91 -1.87; Si 7.57 6.69 -1.87; Si 3.79 1.34 -1.87; Si 8.84 3.12 -1.87; Si -1.27 7.58 -1.87; Si 3.77 9.36 -1.87; Si -0.01 4.01 -1.87; Si 5.03 5.79 -1.87; Si 1.25 0.44 -1.87; Si 6.29 2.23 -1.87; Co -2.52 7.13 0.00; Co 2.52 8.92 0.00; Co -1.26 3.57 0.00; Co 3.78 5.35 0.00; Co 0.00 0.00 0.00; Co 5.04 1.78 0.00; Si -0.63 5.80 -0.04; Si 4.41 7.58 -0.04; Si 0.64 2.23 -0.03; Si 5.68 4.01 -0.04; Si -1.88 9.37 -0.03; Si 6.94 0.45 -0.04; Si 1.89 6.68 -0.04; Si 6.93 8.47 -0.04; Si 3.15 3.12 -0.03; Si 8.19 4.90 -0.03; Si 0.62 10.25 -0.03; Si 9.45 1.33 -0.04"}, "layers": [{"copies": 1, "per_nm²": 0.8, "each_further_copy_eV": {"rev-vdW-DF2": 1.05, "r²SCAN+rVV10": 0.97, "optB88-vdW": 1.07, "RPBE": 1.36, "range": "0.39 eV, 35% of their mean size (0.10 eV without RPBE)", "signs": "agree"}, "in_rev-vdW-DF2": {"copies_by_their_bonds": {"C to 2 Co and 2 Si": 1}, "bonds_to_the_slab_Å": {"C–Co": "2.07", "C–Si": "1.87"}, "mean_bader_charge_e": -1.61, "work_function_eV": 4.89, "largest_move_of_a_slab_atom_Å": 0.29, "the_last_copy's_wavenumbers_cm-1": "366 547 603 759 896 3019", "structure_Å": "C 1.89 10.70 0.98; H 1.89 10.70 2.08"}}, {"copies": 3, "per_nm²": 2.5, "each_further_copy_eV": {"rev-vdW-DF2": 1.34, "r²SCAN+rVV10": 1.33, "optB88-vdW": 1.34, "RPBE": 1.65, "range": "0.32 eV, 23% of their mean size (0.01 eV without RPBE)", "signs": "agree"}, "mean_of_all_copies_eV": {"rev-vdW-DF2": 1.24, "r²SCAN+rVV10": 1.21, "optB88-vdW": 1.25, "RPBE": 1.55}, "in_rev-vdW-DF2": {"copies_by_their_bonds": {"C to 2 Co and 2 Si": 2, "C to 1 Co and 2 Si": 1}, "bonds_to_the_slab_Å": {"C–Co": "2.04 to 2.29", "C–Si": "1.82 to 1.91"}, "to_the_nearest_other_copy_Å": "3.37 to 5.10", "mean_bader_charge_e": -1.6, "work_function_eV": 4.61, "largest_move_of_a_slab_atom_Å": 0.74, "the_last_copy_is_bonded": "C to 2 Co and 2 Si", "the_last_copy's_wavenumbers_cm-1": "391 502 588 765 916 2977", "structure_Å": "C 1.87 10.67 0.98; H 1.87 10.70 2.07; C 5.97 5.05 1.12; H 5.84 5.06 2.21; C -2.02 5.34 0.93; H -1.94 5.37 2.03"}}, {"copies": 6, "per_nm²": 4.9, "each_further_copy_eV": {"rev-vdW-DF2": 1.34, "r²SCAN+rVV10": 1.34, "optB88-vdW": 1.34, "RPBE": 1.69, "range": "0.35 eV, 25% of their mean size (0.00 eV without RPBE)", "signs": "agree"}, "mean_of_all_copies_eV": {"rev-vdW-DF2": 1.29, "r²SCAN+rVV10": 1.28, "optB88-vdW": 1.29, "RPBE": 1.62}, "in_rev-vdW-DF2": {"copies_by_their_bonds": {"C to 2 Co and 2 Si": 3, "C to 1 Co and 2 Si": 2, "C to 1 Co and 3 Si": 1}, "bonds_to_the_slab_Å": {"C–Co": "2.01 to 2.33", "C–Si": "1.82 to 2.03"}, "to_the_nearest_other_copy_Å": "3.03 to 3.38", "mean_bader_charge_e": -1.6, "work_function_eV": 4.25, "largest_move_of_a_slab_atom_Å": 0.78, "the_last_copy_is_bonded": "C to 2 Co and 2 Si", "the_last_copy's_wavenumbers_cm-1": "409 480 593 783 929 2915", "structure_Å": "C 2.85 2.03 1.13; H 2.98 2.01 2.22; C 1.71 10.51 1.00; H 1.78 10.52 2.09; C -0.49 2.00 0.85; H -0.59 1.99 1.95; C -0.83 8.30 0.97; H -0.90 8.30 2.07; C 6.18 4.99 1.11; H 6.08 5.06 2.20; C -1.83 5.44 0.87; H -1.89 5.40 1.97"}}, {"copies": 9, "per_nm²": 7.4, "mean_of_all_copies_eV": {"rev-vdW-DF2": 1.35, "r²SCAN+rVV10": 1.35, "optB88-vdW": 1.35, "RPBE": 1.7}, "in_rev-vdW-DF2": {"copies_by_their_bonds": {"C to 1 Co and 2 Si": 4, "C to 2 Co and 2 Si": 4, "C to 2 Si": 1}, "bonds_to_the_slab_Å": {"C–Co": "2.00 to 2.31", "C–Si": "1.78 to 1.90"}, "to_the_nearest_other_copy_Å": "3.08 to 3.33", "mean_bader_charge_e": -1.62, "work_function_eV": 4.15, "largest_move_of_a_slab_atom_Å": 0.86, "the_last_copy_is_bonded": "C to 2 Co and 2 Si", "the_last_copy's_wavenumbers_cm-1": "441 507 614 767 902 2972", "structure_Å": "C 6.05 5.11 1.08; H 5.96 5.13 2.17; C -0.42 2.02 0.82; H -0.53 2.04 1.92; C 7.94 1.40 1.25; H 7.90 1.50 2.33; C 6.08 9.23 1.09; H 6.15 9.34 2.17; C 2.85 2.05 1.09; H 2.92 1.99 2.18; C 1.47 10.63 0.94; H 1.57 10.66 2.03; C 3.39 7.29 0.99; H 3.29 7.25 2.08; C -1.03 8.53 1.07; H -1.07 8.44 2.16; C 9.37 5.38 0.95; H 9.42 5.38 2.05"}}, {"copies": 12, "per_nm²": 9.9, "mean_of_all_copies_eV": {"rev-vdW-DF2": 1.35, "r²SCAN+rVV10": 1.38, "optB88-vdW": 1.33, "RPBE": 1.72}, "in_rev-vdW-DF2": {"copies_by_their_bonds": {"C to 1 Co and 2 Si": 5, "C to 2 Co and 2 Si": 4, "C to 3 Si": 2, "C to 1 Co and 3 Si": 1}, "bonds_to_the_slab_Å": {"C–Co": "1.95 to 2.24", "C–Si": "1.81 to 2.06"}, "to_the_nearest_other_copy_Å": "2.69 to 3.16", "mean_bader_charge_e": -1.67, "work_function_eV": 3.88, "largest_move_of_a_slab_atom_Å": 1.21, "the_last_copy_is_bonded": "C to 3 Si", "the_last_copy's_wavenumbers_cm-1": "482 569 640 791 885 2996", "structure_Å": "C 5.26 0.45 1.01; H 5.29 0.46 2.11; C 10.70 1.19 1.02; H 10.65 1.24 2.11; C 8.41 8.58 0.79; H 8.32 8.58 1.89; C 6.95 5.84 1.06; H 6.89 5.90 2.16; C 0.07 7.45 1.12; H -0.01 7.49 2.22; C 2.58 1.33 1.05; H 2.64 1.39 2.15; C 4.23 4.18 0.92; H 4.22 4.30 2.01; C -1.61 4.85 0.76; H -1.59 4.84 1.87; C 1.00 4.29 1.03; H 0.92 4.16 2.13; C 5.78 9.05 1.21; H 5.80 9.22 2.30; C 3.30 7.19 1.12; H 3.41 6.95 2.19; C 7.80 2.52 1.08; H 7.83 2.51 2.18"}}, {"copies": 15, "per_nm²": 12.4, "mean_of_all_copies_eV": {"rev-vdW-DF2": 1.7, "r²SCAN+rVV10": 1.76, "optB88-vdW": 1.68, "RPBE": 2.12}, "in_rev-vdW-DF2": {"copies_by_their_bonds": {"C to 1 Co and 2 Si": 7, "C to 2 Co and 2 Si": 6, "C to 2 Si": 1, "C to 1 Co and 3 Si": 1}, "bonds_to_the_slab_Å": {"C–Co": "1.96 to 2.32", "C–Si": "1.81 to 2.07"}, "to_the_nearest_other_copy_Å": "2.71 to 3.11", "mean_bader_charge_e": -1.61, "work_function_eV": 4.03, "largest_move_of_a_slab_atom_Å": 1.44, "the_last_copy_is_bonded": "C to 1 Co and 3 Si", "the_last_copy's_wavenumbers_cm-1": "426 547 602 856 940 2955", "structure_Å": "C -0.36 0.89 0.91; H -0.38 0.80 2.02; C 5.24 9.59 1.03; H 5.33 9.54 2.13; C 5.18 3.27 1.34; H 5.71 2.92 2.24; C 5.51 6.23 1.11; H 5.40 6.19 2.20; C 0.46 3.28 -0.50; H 0.98 4.05 0.09; C 2.66 2.14 1.19; H 2.81 1.71 2.20; C -0.18 8.91 1.16; H 0.04 8.71 2.22; C -0.75 6.08 -0.46; H -0.44 6.88 0.28; C -2.28 10.09 -0.52; H -1.84 10.74 0.29; C 8.04 7.98 1.28; H 7.99 7.78 2.36; C 2.93 7.38 1.08; H 3.04 7.45 2.17; C 0.63 5.39 1.77; H 1.04 5.18 2.76; C 2.07 10.55 0.88; H 2.14 10.50 1.98; C 8.69 5.21 1.46; H 8.25 5.40 2.45; C 8.13 2.14 1.03; H 8.10 2.17 2.13"}}], "denser_layers": "With 16 copies PET-MAD's relaxations left no such layer: two copies came within bonding distance (25 starts); one of the slab's atoms left its site (7 starts). DFT didn't try that count. So the last row is where the search ended, and a real layer may saturate before or after it.", "unevenness": "In rev-vdW-DF2 these counts lie above patches of a thinner and a denser layer: 9 (0.22 eV a cell). Either the copies gather into islands, or the denser layer rebuilds the face, or the cell or the search missed a lower arrangement.", "whether_the_methods_agree_on_further_copies": {"margin_eV": 0.05, "on_each_member's_sign": {"agree": 3, "disagree": 0}, "on_each_pair's_order": {"agree": 2, "disagree": 0, "too_close_to_tell": 1}}, "doubts": ["Some of these results are doubtful; see the notes after them."], "notes_on_the_results": {"doubts": ["With 9, 12, 15 in the cell, atoms of the slab move by up to 1.4 Å, which the listed structures don't show. So those energies include a lifting of atoms or a rebuilding of the face, which wasn't searched for itself. They can lie several eV a cell above the lowest, so no further copy's energy is listed between such a row and the next."]}, "run_times": ["a search for a fragment's layers with the learned potential PET-MAD (126 atoms): 3,090 s on 16 vCPUs (AMD EPYC).", "anneals by molecular dynamics, and relaxations with a learned potential, and not DFT, 6 runs (92 to 120 atoms): 101 to 138 s each on one shared H100.", "relaxations with a learned potential, and not DFT, 6 runs (92 to 120 atoms): 1 to 2 s each on one shared H100.", "rev-vdW-DF2 relaxation of a slab in our DFT code, 24 runs (90 to 120 atoms): 25 to 597 s each on 16 vCPUs (AMD EPYC, Intel Xeon).", "rev-vdW-DF2 single point on a slab in our DFT code, with a search for lower electronic states, 8 runs (90 to 120 atoms): 28 to 1,275 s each on 16 vCPUs (AMD EPYC, Intel Xeon).", "r²SCAN+rVV10 single point on a slab in our DFT code, with a search for lower electronic states, 7 runs (90 to 120 atoms): 113 to 774 s each on 16 vCPUs (AMD EPYC, Intel Xeon).", "optB88-vdW single point on a slab in our DFT code, with a search for lower electronic states, 7 runs (90 to 120 atoms): 40 to 173 s each on 16 vCPUs (AMD EPYC, Intel Xeon).", "RPBE single point on a slab in our DFT code, with a search for lower electronic states, 7 runs (90 to 120 atoms): 37 to 76 s each on 16 vCPUs (AMD EPYC, Intel Xeon).", "rev-vdW-DF2 force constants of an adsorbate by finite differences in our DFT code, 6 runs (92 to 120 atoms): 157 to 1,095 s each on 16 vCPUs (AMD EPYC, Intel Xeon)."]}